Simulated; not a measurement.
{"formula": "SrMg9Ga3", "space_group": "C2/m", "property": "surface energy and work function", "of": {"face": "(0 1 0)", "termination": "half a plane of SrMgGa, with 2 Mg at 1.58 Å beneath it as cut"}, "method": {"name": "r²SCAN on a slab", "program": "dft", "known_error": "In our r²SCAN tests, work functions were 0.2 eV too low on average and up to 0.7 (37 faces of 16 crystals), and five elements' mean surface energies within 21% of measurement; compounds' are untested."}, "notes": ["The surface stress is rough: in our test on one face of a metal, it went from 0.8 to 1.9 N/m with the mesh and the thickness.", "The cut leaves half of one plane on each side, and a face that ends in a whole plane can have very different values.", "The cut breaks 17.2 Sr–Mg (3.53 to 3.81 Å), 14.8 Mg–Mg (2.96 to 3.15 Å), 9.9 Mg–Ga (2.92 to 3.11 Å) and 7.4 Sr–Ga (3.82 to 3.83 Å) bonds per nm², for the two new faces together.", "The slab is bare and stoichiometric. A learned potential (PET-OMat) chose its cut and starting positions, from which r²SCAN relaxed it. A reconstruction may have been missed, and no other thickness was tried."], "structure": {"cell": {"a": 5.737, "b": 14.16, "c": 7.615, "beta": 111.68}, "sites": [["Sr", "2a", 0, 0, 0], ["Mg", "2c", 0, 0, 0.5], ["Mg", "8j", 0.1018, 0.3887, 0.2141], ["Mg", "8j", 0.1721, 0.1786, 0.3472], ["Ga", "2d", 0, 0.5, 0.5], ["Ga", "4e", 0.25, 0.25, 0]], "relaxed_in": "r²SCAN", "starting_structure": "a calculated one from the Alexandria database", "slab": {"atoms": 52, "thickness_A": 14.2, "surface_cell": {"a": 5.74, "b": 14.15, "gamma": 89.5}}}, "values": {"surface_energy_J_per_m2": 0.83, "work_function_eV": 3.15, "tensile_surface_stress_averaged_over_directions_N_per_m": 0.9, "outer_atoms_move_out_from_slab_middle_A": {"Sr": -0.05, "Mg": 0.07, "Ga": -0.28}}, "ground_state": {"method": "r²SCAN", "program": "dft", "energy_above_hull_meV_per_atom": 42, "magnetic_order": "none"}, "notes_on_the_results": {"notes": ["Another cut of this face gives 0.79 J/m², as the mean of its two sides."]}, "run_times": {"this_property": ["The learned potential PET-OMat, first guess at the structure, which DFT may not use (13 atoms): 13 s on 4 vCPUs (Intel Xeon).", "The learned potential PET-OMat, screening and relaxations of candidate slabs, 4 runs (at most 112 atoms): from 54 s (1 face) to 5.6 min (13 faces) on 16 vCPUs, summing to 8.8 min.", "r²SCAN relaxation in a fixed cell (26 atoms, 35 k-points, cell with vacuum, 4 steps): 77 s on 4 vCPUs (AMD EPYC 9R45).", "r²SCAN relaxation in a fixed cell, 6 runs (cell with vacuum): from 62 s (26 atoms, 49 k-points, 4 steps) to 4.9 min (78 atoms, 14 k-points, 6 steps) on 16 vCPUs (Intel Xeon), summing to 14 min.", "r²SCAN single point, 13 runs: from 25 s (13 atoms, 800 k-points) to 7.0 min (78 atoms, 30 k-points, cell with vacuum) on 16 vCPUs, summing to 25 min.", "Together these used 13 vCPU-hours.", "These runs were for 7 cuts of its faces together."]}}